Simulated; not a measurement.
{"formula": "LaMn2GeN", "space_group": "Cmcm", "property": "band gap", "method": {"name": "HSE06, without phonons or spin–orbit coupling", "program": "dft", "known_error": "In our tests HSE06 left no gap in two magnets that are measured to have one of about 1 eV or more."}, "notes": ["The calculation keeps the crystal's symmetry, so it could miss a gap that needs orbitals or charges to order, or atoms to pair.", "The remaining notes are on the crystal's structure and ground state.", "r²SCAN can choose the wrong magnetic order, or give one to a crystal that really has none."], "caution": "The crystal's structure or ground state is in some doubt; see the notes after the results.", "values": {"band_gap_eV": 0.0}, "structure": {"cell": {"a": 3.915, "b": 11.535, "c": 7.377}, "sites": [["La", "4c", 0, 0.4577, 0.25], ["Mn", "8f", 0, 0.1625, 0.0568], ["Ge", "4c", 0, 0.7321, 0.25], ["N", "4a", 0, 0, 0]], "relaxed_in": "r²SCAN", "starting_structure": "a calculated one, made by putting other elements into a structure from the Materials Project or the Crystallography Open Database and relaxing it with the learned potential PET-OMat"}, "ground_state": {"method": "r²SCAN", "program": "dft", "energy_above_hull_meV_per_atom": 0, "band_gap_eV": 0.08, "magnetic_order": "antiferromagnetic"}, "notes_on_the_results": {"notes": ["The bands touch, cross or nearly do, so any gap is under 0.05 eV.", "The band edges aren't followed once the gap has closed, so how far the bands overlap or have crossed is unknown.", "The remaining notes are on the crystal's structure and ground state.", "Calculated moments can open a gap as narrow as this crystal's in one that is really a metal, as r²SCAN's do in TaSe₂, though a real gap may also be wider."]}, "run_times": {"this_property": ["HSE06 single point with band energies (10 atoms, 48 k-points, bands at 1 k-point, spin-polarised): 33 s on 16 vCPUs (AMD EPYC).", "PBEsol+U single point, 2 runs (10 atoms, 24 k-points, spin-polarised): 8 to 12 s each on 4 vCPUs.", "PBEsol+U search for the lowest filling of the orbitals (10 atoms, 24 k-points, spin-polarised, light settings): 22 s on 4 vCPUs (AMD EPYC).", "HSE06 single point (10 atoms, 48 k-points, spin-polarised): 27 s on 16 vCPUs (AMD EPYC).", "Together these used 19 vCPU-minutes."]}}